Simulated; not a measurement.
{"formula": "Na2TlTbCl6", "space_group": "R3", "property": "refractive index and optical absorption", "method": {"name": "r²SCAN+rVV10 by independent particles, moved to HSE06's gap, without excitons, local fields, phonons or spin–orbit coupling", "program": "our DFT code", "known_error": "We have no test with 4f electrons held in the core, and in our tests on 54 other crystals with direct gaps over 1.2 eV, it missed the refractive index measured below the gap by 3% on average."}, "notes": ["If p, d or f levels of Tl form a band edge, spin–orbit coupling mixes them, which can brighten a weak or forbidden transition, though not one that parity forbids. The 4f electrons of Tb are held in the core, so every transition from or to them is missing, and the real crystal can absorb light below these onsets.", "The onsets share the error of HSE06's gap. In our tests on ten halides of Tl or Pb, HSE06 without spin–orbit coupling missed the measured gap by 0.3 eV on average, either way.", "In our tests on five halides of Tl or Pb, HSE06's gap with the coupling was 0.4 to 1.0 eV narrower than the measured one.", "Coordinates of k are in the reciprocal axes of the conventional cell.", "The remaining notes are on the crystal's structure and ground state.", "Tb is calculated as trivalent, with its 4f electrons held in the core, so their moment and levels are left out. Its PAW file is pslibrary's, regenerated with an added f projector that was set by agreement with VASP.", "The gap in r²SCAN+rVV10 is usually too narrow, but the 4f levels that are left out, above all Pr's and Tb's, can really lie inside a wide gap, and make the real one narrower still.", "With spin–orbit coupling a gap in r²SCAN+rVV10 is usually too narrow, so it needn't be nearer the real one than the gap without.", "The ground state's values with spin–orbit coupling are our DFT code's without it, plus the changes that VASP finds in r²SCAN, since our DFT code can't add it with our PAW files that hold 4f electrons in the core."], "caution": "Some of these results are doubtful; see the notes after them.", "values": {"refractive_index_at_long_wavelengths": 1.75, "electronic_permittivity": 3.07, "refractive_index_at_589_nm": 1.79, "refractive_index_at_589_nm_by_polarisation": {"across c": 1.79, "along c": 1.78}, "birefringence_at_long_wavelengths": 0.014, "birefringence_at_589_nm": 0.014, "abbe_number": 32, "onset_of_direct_absorption_at_1_per_μm_eV": 5.48, "onset_above_band_gap_eV": 0.0, "onset_of_direct_absorption_at_10_per_μm_eV": 5.64, "direct_absorption_at_589_nm_per_μm": 0, "efficiency_of_an_ideal_solar_cell_0.5_μm_thick_by_direct_absorption_percent": 0.0}, "structure": {"cell": {"a": 7.076, "c": 19.139}, "sites": [["Na", "3a", 0, 0, 0], ["Na", "3a", 0, 0, 0.4826], ["Tl", "3a", 0, 0, 0.2036], ["Tb", "3a", 0, 0, 0.6784], ["Cl", "9b", 0.0077, 0.3283, 0.7478], ["Cl", "9b", 0.0196, 0.5994, 0.2543]], "relaxed_in": "r²SCAN+rVV10", "starting_structure": "a calculated one from the Alexandria database"}, "ground_state": {"method": "r²SCAN+rVV10", "program": "our DFT code", "energy_above_hull_meV_per_atom": 39, "magnetic_order_without_4f_moments": "none"}, "notes_on_the_results": {"notes": ["Every transition is moved up by 0.64 eV, which makes the least direct gap 5.48 eV, as in HSE06. That is also its band gap.", "The transition across r²SCAN+rVV10's least direct gap, at the zone-boundary point k = (0, 0, 1.5), is weak: its Kane energy 2|p|²/m is 0.91 eV, as a mean over polarisations (0.00 across c and 2.7 along c). The first transition at that point whose mean Kane energy is 1 eV or more lies 0.29 eV higher.", "The polarisations' onsets lie close together: their spread, from where one reaches 1 per μm to where all do, is 0.02 eV.", "Up to 12 eV, the mean ε₂, smoothed by 0.1 eV, has 5 peaks, of which the lowest in energy and the most prominent are 2.8 at 5.8 eV, 5.7 at 7.0 eV, 3.3 at 9.3 eV and 3.2 at 10.1 eV.", "Spin–orbit coupling, which is left out, narrows the least direct gap by an estimated 0.32 eV, and may move the onsets by as much.", "The remaining notes are on the crystal's structure and ground state.", "The ground state's band edges weren't searched for again with spin–orbit coupling, so its gap with that may be too wide."]}, "run_times": {"this_property": ["Our DFT code, HSE06 single point with band energies (10 atoms, 25 k-points, bands at 3 k-points): 57 s on 16 vCPUs (Intel Xeon).", "Our DFT code, r²SCAN+rVV10 single point with independent-particle optics (10 atoms, 4×4×4 k-mesh, 97 bands, k·p interpolation between the k-points): 57 s on 4 vCPUs (Intel Xeon).", "Our DFT code, r²SCAN+rVV10 single point with independent-particle optics (10 atoms, 4×4×4 k-mesh, 1 k-point for the optics, 33 empty bands): 61 s on 4 vCPUs (Intel Xeon).", "Together these used 23 vCPU-minutes."]}}